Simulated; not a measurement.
{"formula": "Mg3MoH6", "space_group": "R-3", "property": "relaxed structure and formation energy", "method": {"name": "r²SCAN", "program": "dft", "known_error": "On compounds other than oxides and halides in our tests, it missed measured formation enthalpies by 0.06 eV per atom and volumes by 1.6% on average. Its competing phases and elements may have used any of our builds. Put on one zero, their energies agreed within 0.13 meV per atom in nine of ten, but about one magnetic run in fifty ended in another state."}, "notes": ["A learned potential took the relaxation's first steps, and DFT finished it. No distortion of lower symmetry was looked for, except any that an order of spins or orbitals brings, so the crystal may be unstable against one.", "The hull is built from a list of measured and predicted phases of these elements, in the same method. Most of those were relaxed by a learned potential and then loosely by DFT, which in a few left the potential's cell as it was.", "In our tests the cohesive energies of 22 transition metals missed by 0.4 eV per atom on average, and a compound carries its elements' errors in proportion.", "The formation energy leaves out zero-point energy, which matters with so much hydrogen.", "A label such as Mo1 counts that element's sites, in the structure's order.", "The formation energy is relative to hcp Mg, bcc Mo and H₂ molecules.", "Our list of phases has no other structure of this formula, so none was compared.", "The gap in r²SCAN is typically 20 to 30% too narrow, by our tests."], "values": {"formation_energy_eV_per_atom": -0.177, "energy_above_hull_meV_per_atom": 62, "cohesive_energy_eV_per_atom": 2.65, "band_gap_eV": 1.39, "gap_is_direct": false, "least_direct_gap_eV": 1.51, "density_g_per_cm3": 3.06, "volume_Å3_per_atom": 9.48, "magnetic_order": "none", "dimensions_of_bonding": 3, "is_polar": false, "nearest_neighbours_Å": {"Mo–H": 1.83, "Mg–H": 1.95}, "neighbours": {"Mg": "6 H at 1.95 to 2.13 Å", "Mo1": "6 H at 1.83 Å [MoH₆ octahedron]", "Mo2": "6 H at 1.85 Å [MoH₆ octahedron, angles 81 to 99°]", "H1": "1 Mo at 1.85 Å and 3 Mg (1 at 1.95, 1 at 2.01 and 1 at 2.13 Å)", "H2": "1 Mo at 1.83 Å and 3 Mg (1 at 1.97, 1 at 2.01 and 1 at 2.05 Å)"}, "shortest_distances_of_other_pairs_Å": {"Mg–Mo": 2.79, "Mg–Mg": 2.99}, "lowest_mixture_of_other_formulas": [{"formula": "MgH2", "space_group": "P4_2/mnm", "share_of_atoms": 0.9, "formation_energy_eV_per_atom": -0.265, "structure_is_from": "the Materials Project"}, {"formula": "Mo", "share_of_atoms": 0.1}], "energy_above_that_mixture_meV_per_atom": 62}, "structure": {"cell": {"a": 8.248, "c": 9.653}, "sites": [["Mg", "18f", 0.045, 0.2541, 0.2086], ["Mo", "3a", 0, 0, 0], ["Mo", "3b", 0, 0, 0.5], ["H", "18f", 0.0296, 0.2094, 0.408], ["H", "18f", 0.0388, 0.2016, 0.8955]], "relaxed_in": "r²SCAN", "before_relaxation": {"source": "a calculated one from the Alexandria database", "space_group": "R-3", "cell": {"a": 8.266, "c": 9.671}, "sites": [["Mg", "18f", 0.0463, 0.2527, 0.2085], ["Mo", "3a", 0, 0, 0], ["Mo", "3b", 0, 0, 0.5], ["H", "18f", 0.0262, 0.2084, 0.4087], ["H", "18f", 0.0402, 0.2045, 0.8992]]}}, "notes_on_the_results": {"notes": ["Through its 6 H, Mg shares edges with 4 Mg and 2 Mo, and corners with 4 Mg (Mg–H–Mg 111 to 122°) and 2 Mo. Through its 6 H, each Mo shares edges with 6 Mg, and corners with 6 Mg.", "No moments survive from a start with parallel spins.", "The band gap is indirect, from the zone-boundary point k = (0.5, 0.5, 0) to a point near k = (0, 0, 0.8). The least direct gap lies at a point near k = (0.33, 0.23, 0.01). Here k is in the reciprocal axes of the conventional cell."]}, "run_times": {"relaxation_and_ground_state": ["The learned potential PET-MAD, first guess at the structure, which DFT may not use (20 atoms): 14 s on 4 vCPUs (AMD EPYC).", "r²SCAN single point (20 atoms, 54 k-points, spin-polarised): 11 s on 4 vCPUs (Intel Xeon).", "r²SCAN single point (20 atoms, 250 k-points): 7 s on 16 vCPUs (Intel Xeon).", "r²SCAN relaxation (20 atoms, 54 k-points, 6 steps): 7 s on 16 vCPUs (Intel Xeon).", "r²SCAN single point with band energies, 2 runs (20 atoms, 54 k-points): 5 s (bands at 60 k-points) and 6 s (bands at 62 k-points) on 16 vCPUs (Intel Xeon).", "r²SCAN single point with band energies, 3 runs (20 atoms, 54 k-points, bands at 15 k-points): 8 to 10 s each on 4 vCPUs (Intel Xeon), summing to 26 s.", "Together these used 10 vCPU-minutes."]}}